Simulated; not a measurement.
{"formula": "PbInClF2", "space_group": "P2_1/m", "property": "band gap", "method": {"name": "HSE06, without phonons or spin–orbit coupling, but for the values that name the coupling", "program": "dft", "known_error": "In our tests on ten halides of Tl or Pb, HSE06 without spin–orbit coupling missed the measured gap by 0.3 eV on average, either way."}, "notes": ["HSE06's band edges were sought on its k-mesh, at points where the ground state's bands lie at or near their edges, and where its own levels pointed to a narrower gap. So a place that symmetry doesn't fix is usually taken from those bands, and is only rough.", "The change that spin–orbit coupling makes to the gap is from HSE06 made self-consistent with it.", "In our tests on five halides of Tl or Pb, HSE06's gap with the coupling was 0.4 to 1.0 eV narrower than the measured one.", "Coordinates of k are in the reciprocal axes of the conventional cell."], "structure": {"cell": {"a": 6.992, "b": 4.049, "c": 8.422, "beta": 105.78}, "sites": [["Pb", "2e", 0.1985, 0.25, 0.4195], ["In", "2e", 0.2208, 0.25, 0.9362], ["Cl", "2e", 0.5947, 0.25, 0.3409], ["F", "2e", 0.0128, 0.25, 0.629], ["F", "2e", 0.0032, 0.25, 0.1242]], "relaxed_in": "r²SCAN+rVV10", "starting_structure": "a calculated one from the Alexandria database"}, "values": {"band_gap_eV": 3.19, "gap_type": "indirect", "valence_top_at": "near k = (0.01, 0.27, −0.49)", "conduction_bottom_at": "near k = (0.5, 0.45, 0)", "least_direct_gap_eV": 3.44, "least_direct_gap_at": "near k = (0.01, 0, 0.09)", "band_gap_with_spin_orbit_eV": 2.92, "least_direct_gap_with_spin_orbit_eV": 3.15}, "ground_state": {"method": "r²SCAN+rVV10", "program": "dft", "energy_above_hull_meV_per_atom": 102, "band_gap_eV": 2.63, "band_gap_with_spin_orbit_eV": 2.37, "magnetic_order": "none"}, "run_times": {"this_property": ["HSE06 single point with band energies, 2 runs (10 atoms): 11 s (18 k-points, bands at 4 k-points) and 30 s (50 k-points, bands at 11 k-points) on 16 vCPUs (Intel Xeon).", "HSE06+SOC single point with band energies (10 atoms, 18 k-points, bands at 4 k-points): 71 s on 16 vCPUs (Intel Xeon).", "Together these used 30 vCPU-minutes."]}}